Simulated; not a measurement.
{"title": "PF₃ breaking the Si–O back bond of (*O)₂SiF₂, on α-quartz SiO₂(0001) with 9.7 geminal silanols per nm²", "sort": "cleavage of a back bond", "process": "chemical etching, by neutral molecules or atoms in a vacuum, with no ions, light or solvent", "equation": "(*O)₂SiF₂ + PF₃(g) → (*O)SiF₃ + *OPF₂", "notation": "A star marks an atom that is bound to the rest of the solid, a dot a dangling bond, and (g) one molecule or atom in the gas.", "surface": "α-quartz SiO₂(0001) with 9.7 geminal silanols per nm². On the reacting Si atom, F and F took the place of OH and OH.", "molecules": ["PF₃, phosphorus trifluoride"], "series": [{"series": "A molecule breaks one of a surface atom's bonds (the proton's relay: none; the surface: α-quartz SiO₂(0001) with 9.7 geminal silanols per nm²; the site: 1; the bond: to *O (a back bond); the atom's end groups: F₂; the atom's bonds to the solid: 2)", "what_changes": "the etchant", "here": "PF₃"}, {"series": "A molecule breaks one of a surface atom's bonds (the etchant: PF₃; the proton's relay: none; the surface: α-quartz SiO₂(0001) with 9.7 geminal silanols per nm²; the site: 1; the atom's end groups at first: F₂; the kind of bond: one to the solid; the earlier steps' gas: HF)", "what_changes": "the number of earlier steps on that atom", "here": "0, (*O)₂SiF₂, bond to *O (a back bond)"}], "method": {"slab": "The slab was cut from the bulk crystal, with five planes of Si. Its lowest layers are held at the bulk's places, and their cut bonds are capped with OH. Its top was annealed with the learned potential PET-MAD-S 1.6, and r²SCAN+rVV10 then chose among several forms. For this record DFT relaxed all but the 56 held atoms of the slab's 145 (Si₃₅H₂₆O₈₂F₂), in a periodic cell of 12.88 by 12.88 Å at 120° (1.44 nm²) that is 25 Å high. The cell's sides and the held atoms' places were set beforehand, with our DFT code, another plane-wave PAW code.", "dft": "Plane-wave PAW DFT in VASP 6.6.1, with a cutoff of 500 eV, the Γ point alone, Gaussian smearing of 0.01 eV and a dipole correction. Each gas is one molecule in a box, at the same cutoff. The PAW datasets are VASP's F_GW_new, H_GW, O_GW_new, P_h and Si, whose projectors are applied in real space on slabs. Structures were converged on r²SCAN+rVV10's own forces, to 0.03 eV/Å unless a doubt says otherwise, by our optimiser, in which a learned potential only chooses the next point. Each energy is then a single point from a fresh start, with its total moment held at a whole number. Where a closed shell on a slab had orbitals that polarise easily, or a narrow gap, a start with opposed moments was tried too, and a triplet if that won, if the gap was narrow or, in r²SCAN+rVV10, if one atom had filled and empty levels close together. A molecule with a small gap was tried at other total moments. Other methods began from r²SCAN+rVV10's moments, and on a slab kept an open shell's total. The lowest state is given, and that search can miss a lower one. The values in HSE06-D3(BJ), rev-vdW-DF2 and RPBE are such single points on r²SCAN+rVV10's structures, and not those methods' own minima or saddles. RPBE has no dispersion term, so can put a state that dispersion binds, as it does a large adsorbed molecule, far too high. The values on a finer k-mesh are single points on the same structures. Short launches in RPBE start each run, seed its spins, and print the charges of r²SCAN+rVV10's orbitals, which they then hold still. Their energies and forces, of which VASP can warn, aren't used. HSE06's exact exchange is on VASP's coarser grid (PRECFOCK = Fast), which by an estimate puts about 1% of such cases off by 0.02 to 0.05 eV, or over 10% of a small value.", "search": "Paths were searched with the potential PET-MAD (PET-MAD-S 1.6, learned from r²SCAN without spin), with D3(BJ) added. From 2 choices of reacting atoms it relaxed 173 poses with the bonds half made, tried to climb from 2 of them to saddles, and drove the bonds from 16 other starts, and found 15 paths, repeats included. 3 of the lowest paths were then tried in DFT. The record gives one that runs downhill from the gas if there is one, and otherwise the lowest, preferring those without side reactions. Each saddle has a negative curvature in DFT, and was followed down on both sides. A lower path, or another reaction altogether, may exist. Any barrier between the gas and the path's start wasn't searched for in DFT. Beside those counts, a second search from 21 new starts, with another learned potential, offered DFT one further path. The lowest product was also sought by a second search, from new starts.", "clusters": "A value “on a cluster” is the slab's in HSE06-D3(BJ), plus the named method's less HSE06-D3(BJ)'s on H4F5O2PSi2, which is cut from each structure around the reacting atoms, with H on its 4 cut bonds. A gas is its own cluster. Those runs are PySCF's, all-electron and scalar-relativistic (X2C), with density fitting and no counterpoise correction. The functionals are in x2c-TZVPPall with added diffuse functions, and the VV10 and rVV10 terms are evaluated on densities that were converged without them. CCSD(T) is on restricted Hartree–Fock orbitals in x2c-TZVPPall, with a frozen core, and without the empty natural orbitals that MP2 and HSE06 hardly fill. MP2 adds those orbitals and the step to x2c-QZVPPall with diffuse functions, without extrapolating. Whatever the cluster leaves out, such as most of a molecule's binding by dispersion, stays the hybrid's. As a test of the cut, the change from r²SCAN+rVV10 to HSE06-D3(BJ) in the barrier differs by 0.09 eV between cluster and slab, or 3% of that value. In six steps of deposition, ωB97M-V's values on a cluster lay a mean 0.07 eV (6%) from its values on the whole slab in our DFT code, mostly binding more, and 0.19 eV (25%) for one adsorption.", "zero_point_terms": "They are harmonic, from the vibrations of 10 atoms at and around the reacting bonds, with all the others held. DFT's are from central differences of 0.03 Å, which soften the turning of an X–H, so that a free H₂'s or HF's reads up to about 200i cm⁻¹. "}, "known_errors": ["Where 17 saddles from the same search were set against experiments, mostly for small molecules on silicon and metals, r²SCAN+rVV10's energy from the gas was off by 0.38 eV on average (70% of their mean size), and too low in 16. Against seven measured activation energies of eliminations from silanes, halodisilanes and germanes in the gas, r²SCAN+rVV10 with zero-point terms was off by 0.18 eV on average (8%), and missed our mark on the changes between like reactions (0.28 eV off, or about 100% of their mean size). On those molecules ωB97M-V (7%) and CCSD(T) (5%) met our marks. The highest step of one atom's removal didn't predict the measured activation energies of eight whole etches of Si and SiO₂, and missed our mark. Three of those, all by halogens or their atoms, had a stage for which no path to a stable product was found, and the other five were off by 0.8 eV on average (about 80%). These checks, and any counts of repeated searches, are from calculations in our DFT code, another code. The quickest 26 of 28 steps that were searched afresh in both codes had the same sort of outcome, though in one a search found only a part of the path. Their r²SCAN+rVV10 barriers and other energies differed by a mean 0.018 eV (under 2%), and by at most 0.05 eV but for two reaction energies (0.13 and 0.28 eV), whose searches probably found different products. The other 2 weren't compared.", "In a random 44 steps with a whole barrier, a harder search from another seed moved that by a mean 0.04 eV (3%), and lowered no highest saddle by over 0.05 eV, but in two it found only a barrier 0.3 or 0.5 eV (5 or 48%) higher. Of eight with a partial or stray path, it lowered one by 1.05 eV (75% of those barriers' mean). Of 11 with no barrier, it gave a saddle in one. ", "Energies are electronic ones, extrapolated to no smearing, with no zero-point, thermal or entropy terms and no spin–orbit coupling. They hold for this slab and coverage, and the slab's size wasn't varied for this case."], "reacting_bonds": {"mechanism_searched": "The reacting Si atom gains F, and the O atom from which it parts gains PF₂.", "site_and_mechanism": "directly", "bonds_to_form": ["Si85–F147", "O78–P146"], "bonds_to_break": ["F147–P146", "Si85–O78"]}, "outcome": "One saddle was found on the path.", "values": [{"quantity": "barrier", "definition": "The energy of the saddle less that of the path's start.", "eV": {"r²SCAN+rVV10": 3.0, "CCSD(T) on a cluster": 3.39, "HSE06-D3(BJ)": 3.3, "rev-vdW-DF2": 2.88, "RPBE": 3.82, "ωB97M-V on a cluster": 3.23, "r²SCAN+rVV10 on a finer k-mesh": 3.0}, "agreement": "The slab's 3 methods with dispersion span 0.42 eV, or 14% of r²SCAN+rVV10's value.", "zero_point_term_to_add_eV": {"r²SCAN+rVV10": -0.01}}, {"quantity": "saddle's energy from the gas", "definition": "The energy of the saddle less that of the reactants apart. It's negative where the saddle lies below the gas's level.", "eV": {"r²SCAN+rVV10": 2.72, "CCSD(T) on a cluster": 3.17, "HSE06-D3(BJ)": 3.08, "rev-vdW-DF2": 2.68, "RPBE": 3.92, "ωB97M-V on a cluster": 3.0, "r²SCAN+rVV10 on a finer k-mesh": 2.73}, "agreement": "The slab's 3 methods with dispersion agree on the sign, and span 0.40 eV, or 15% of r²SCAN+rVV10's value. RPBE, without dispersion, has the same sign as r²SCAN+rVV10.", "zero_point_term_to_add_eV": {"r²SCAN+rVV10": 0.0}}, {"quantity": "reverse barrier", "definition": "The energy of the saddle less that of the path's end.", "eV": {"r²SCAN+rVV10": 1.21, "CCSD(T) on a cluster": 1.41, "HSE06-D3(BJ)": 1.28, "rev-vdW-DF2": 0.86, "RPBE": 0.75, "ωB97M-V on a cluster": 1.23, "r²SCAN+rVV10 on a finer k-mesh": 1.21}, "agreement": "The slab's 3 methods with dispersion span 0.42 eV, or 35% of r²SCAN+rVV10's value.", "zero_point_term_to_add_eV": {"r²SCAN+rVV10": -0.05}}, {"quantity": "largest rise", "definition": "Each method's own largest rise from one state to a later one, between the reactants and the products, among the states that it calculated. In r²SCAN+rVV10 it's from the path's start to the saddle.", "eV": {"r²SCAN+rVV10": 3.0, "CCSD(T) on a cluster": 3.39, "HSE06-D3(BJ)": 3.3, "rev-vdW-DF2": 2.88, "RPBE": 3.92, "ωB97M-V on a cluster": 3.23, "r²SCAN+rVV10 on a finer k-mesh": 3.0}, "agreement": "The slab's 3 methods with dispersion span 0.42 eV, or 14% of r²SCAN+rVV10's value.", "zero_point_term_to_add_eV": {"r²SCAN+rVV10": -0.01}}, {"quantity": "adsorption energy", "definition": "The energy of the path's start less that of the reactants apart. It's negative where the gas binds, before it reacts. Only places near the reacting sites were searched.", "eV": {"r²SCAN+rVV10": -0.27, "CCSD(T) on a cluster": -0.22, "HSE06-D3(BJ)": -0.22, "rev-vdW-DF2": -0.2, "RPBE": 0.1, "ωB97M-V on a cluster": -0.23, "r²SCAN+rVV10 on a finer k-mesh": -0.27}, "agreement": "The slab's 3 methods with dispersion agree on the sign, and span 0.07 eV, or 26% of r²SCAN+rVV10's value. RPBE, without dispersion, has the opposite sign to r²SCAN+rVV10.", "zero_point_term_to_add_eV": {"r²SCAN+rVV10": 0.02}}, {"quantity": "reaction energy", "definition": "The energy of the path's end less that of the reactants apart. It's negative where the step releases energy. The product is the minimum in which this path ends, and may not be the lowest.", "eV": {"r²SCAN+rVV10": 1.51, "CCSD(T) on a cluster": 1.76, "HSE06-D3(BJ)": 1.8, "rev-vdW-DF2": 1.81, "RPBE": 3.17, "ωB97M-V on a cluster": 1.77, "r²SCAN+rVV10 on a finer k-mesh": 1.51}, "agreement": "The slab's 3 methods with dispersion agree on the sign, and span 0.30 eV, or 20% of r²SCAN+rVV10's value. RPBE, without dispersion, has the same sign as r²SCAN+rVV10.", "zero_point_term_to_add_eV": {"r²SCAN+rVV10": 0.06}}, {"quantity": "reaction energy to the lowest product found", "definition": "The same equation's energy, to the lowest product of a separate search over sites and conformers, which a learned potential proposed and DFT relaxed. No path to that product was calculated. This case's series take this value. Its route or site: directly. In it O77 is bonded to P146 and Si70; Si85 is bonded to F145, F144, F147, O78 and P146; P146 is bonded to F149, F148, O77 and Si85; F147 is bonded to Si85.", "eV": {"r²SCAN+rVV10": 1.01, "HSE06-D3(BJ)": 1.22, "rev-vdW-DF2": 1.35, "RPBE": 2.36, "r²SCAN+rVV10 on a finer k-mesh": 1.01}, "agreement": "The slab's 3 methods with dispersion agree on the sign, and span 0.34 eV, or 34% of r²SCAN+rVV10's value. RPBE, without dispersion, has the same sign as r²SCAN+rVV10."}], "rate_constants": {"about": "log₁₀ of rates in s⁻¹ over one saddle at one site, by harmonic transition-state theory. Each takes its method's energies, and r²SCAN+rVV10's quantum vibrations of the atoms that the zero-point terms cover, with those under 50 cm⁻¹ raised to that. The spread is that of the methods with dispersion. It isn't the whole error, since tunnelling, other paths, anharmonic motion and the other atoms' entropy are left out. None is given where a barrier is too low for the theory, or from a molecule that the method binds by under 3kT. They haven't been checked against measurements, and aren't rates of growth or etching.", "tables": [{"of": "From the gas over the saddle. It's for a free site and an ideal gas at 1 Torr, and holds while adsorbed molecules mostly desorb again. None is given where they would mostly fill the site.", "rates": [{"celsius": 25, "log10_per_second": {"r²SCAN+rVV10": -46.4, "CCSD(T) on a cluster": -54.0, "HSE06-D3(BJ)": -52.5, "rev-vdW-DF2": -45.6, "RPBE": -66.6, "ωB97M-V on a cluster": -51.0}, "spread_in_decades": 8.4}, {"celsius": 250, "log10_per_second": {"r²SCAN+rVV10": -26.3, "CCSD(T) on a cluster": -30.7, "HSE06-D3(BJ)": -29.8, "rev-vdW-DF2": -25.9, "RPBE": -37.8, "ωB97M-V on a cluster": -28.9}, "spread_in_decades": 4.8}, {"celsius": 600, "log10_per_second": {"r²SCAN+rVV10": -15.4, "CCSD(T) on a cluster": -18.0, "HSE06-D3(BJ)": -17.5, "rev-vdW-DF2": -15.2, "RPBE": -22.3, "ωB97M-V on a cluster": -17.0}, "spread_in_decades": 2.8}]}, {"of": "From the path's start over the saddle. The molecule can desorb instead, so this doesn't rank gases by how readily they react.", "rates": [{"celsius": 25, "log10_per_second": {"r²SCAN+rVV10": -39.7, "CCSD(T) on a cluster": -46.4, "HSE06-D3(BJ)": -44.9, "rev-vdW-DF2": -37.7, "RPBE": null, "ωB97M-V on a cluster": -43.6}, "spread_in_decades": 8.7}, {"celsius": 250, "log10_per_second": {"r²SCAN+rVV10": -18.1, "CCSD(T) on a cluster": -21.9, "HSE06-D3(BJ)": -21.1, "rev-vdW-DF2": -17.0, "RPBE": null, "ωB97M-V on a cluster": -20.3}, "spread_in_decades": 4.9}, {"celsius": 600, "log10_per_second": {"r²SCAN+rVV10": -6.6, "CCSD(T) on a cluster": null, "HSE06-D3(BJ)": null, "rev-vdW-DF2": null, "RPBE": null, "ωB97M-V on a cluster": null}}]}, {"of": "Backwards from the path's end over the saddle.", "rates": [{"celsius": 25, "log10_per_second": {"r²SCAN+rVV10": -6.8, "CCSD(T) on a cluster": -10.2, "HSE06-D3(BJ)": -8.0, "rev-vdW-DF2": -0.9, "RPBE": 1.1, "ωB97M-V on a cluster": -7.1}, "spread_in_decades": 9.3}, {"celsius": 250, "log10_per_second": {"r²SCAN+rVV10": 1.8, "CCSD(T) on a cluster": -0.1, "HSE06-D3(BJ)": 1.1, "rev-vdW-DF2": 5.1, "RPBE": 6.3, "ωB97M-V on a cluster": 1.6}, "spread_in_decades": 5.2}, {"celsius": 600, "log10_per_second": {"r²SCAN+rVV10": 6.4, "CCSD(T) on a cluster": 5.2, "HSE06-D3(BJ)": 6.0, "rev-vdW-DF2": 8.4, "RPBE": 9.1, "ωB97M-V on a cluster": 6.3}, "spread_in_decades": 3.2}]}]}, "states": {"about": "All of these are r²SCAN+rVV10's, unless a key names another method. An atom's number is its place in the cell, and a bonded neighbour is any atom within about 1.3 times the sum of the covalent radii, which at a saddle can be a mere contact. Energies count from the surface before the step, with any arriving gas far away. An imaginary wavenumber is from DFT's curvature along a direction that the optimiser's model gave, so its size is roughly a lower limit. A slab's gap and edges are those of the whole thin slab at its k-points, surface states and underside included, so they aren't the material's own. Where a molecule has no bound empty level, its LUMO is a state of its box. The dipole is the whole cell's, and is positive where its positive end is on top. Bader's charges are from VASP's smooth valence density, in basins that critic2 found, and in tests lay up to 0.23 e from those of our DFT code (about 6% of Si's, and 10% of H's). ", "in_order": [{"state": "the surface before the step", "is": "a minimum", "lengths_Å": {"Si85–O78": 1.6}, "bonded_neighbours_Å": {"O78": "Si85 1.60, Si66 1.63", "Si85": "F145 1.58, F144 1.58, O77 1.60, O78 1.60"}, "bader_charges_e": {"O78": -1.63, "Si85": 3.27}, "gap_eV": {"r²SCAN+rVV10": 6.22, "HSE06-D3(BJ)": 7.41}, "band_edges_from_the_vacuum_eV": {"r²SCAN+rVV10": {"highest_filled": -8.17, "lowest_empty": -1.95}, "HSE06-D3(BJ)": {"highest_filled": -9.11, "lowest_empty": -1.7}}, "dipole_e_Å": -0.09, "angles_deg": {"Si85–O78–Si66": 138}}, {"state": "the arriving gas", "is": "a molecule of PF₃", "lengths_Å": {"F147–P146": 1.57}, "bonded_neighbours_Å": {"P146": "F147 1.57, F148 1.57, F149 1.57", "F147": "P146 1.57"}, "bader_charges_e": {"P146": 2.4, "F147": -0.8}, "homo_lumo_gap_eV": {"r²SCAN+rVV10": 7.1, "HSE06-D3(BJ)": 8.04}}, {"state": "the path's start", "is": "a minimum", "energy_eV": -0.27, "lengths_Å": {"Si85–F147": 3.3, "O78–P146": 4.45, "F147–P146": 1.59, "Si85–O78": 1.6}, "bonded_neighbours_Å": {"O78": "Si85 1.60, Si66 1.63", "Si85": "F145 1.57, F144 1.59, O77 1.60, O78 1.60", "P146": "F149 1.57, F148 1.58, F147 1.59", "F147": "P146 1.59"}, "bader_charges_e": {"O78": -1.62, "Si85": 3.27, "P146": 2.4, "F147": -0.81, "sum over the atoms from the gas": 0.0}, "gap_eV": {"r²SCAN+rVV10": 6.23, "HSE06-D3(BJ)": 7.43}, "dipole_e_Å": 0.09}, {"state": "the saddle", "is": "a saddle", "energy_eV": 2.72, "lengths_Å": {"Si85–F147": 1.71, "O78–P146": 2.3, "F147–P146": 2.72, "Si85–O78": 1.74}, "angles_deg": {"P146–F147–Si85": 89, "O78–Si85–F147": 83, "F147–P146–O78": 53, "Si85–O78–P146": 104}, "bonded_neighbours_Å": {"O78": "Si66 1.67, Si85 1.74", "Si85": "F144 1.60, F145 1.61, F147 1.71, O77 1.70, O78 1.74", "P146": "F149 1.54, F148 1.56", "F147": "Si85 1.71"}, "bader_charges_e": {"O78": -1.51, "Si85": 3.29, "P146": 2.23, "F147": -0.84, "sum over the atoms from the gas": -0.15}, "gap_eV": {"r²SCAN+rVV10": 3.39, "HSE06-D3(BJ)": 4.66}, "dipole_e_Å": 0.17}, {"state": "the path's end", "is": "a minimum", "energy_eV": 1.51, "lengths_Å": {"Si85–F147": 1.57, "O78–P146": 1.6, "F147–P146": 3.02, "Si85–O78": 3.17}, "bonded_neighbours_Å": {"O78": "P146 1.60, Si66 1.66", "Si85": "F144 1.56, F147 1.57, F145 1.58, O77 1.62", "P146": "F149 1.58, F148 1.59, O78 1.60", "F147": "Si85 1.57"}, "bader_charges_e": {"O78": -1.56, "Si85": 3.27, "P146": 2.36, "F147": -0.84, "sum over the atoms from the gas": -0.09}, "gap_eV": {"r²SCAN+rVV10": 5.87, "HSE06-D3(BJ)": 6.84}, "dipole_e_Å": -0.16}]}, "structures": {"about": "Positions in Å of the reacting groups and the atoms that hold them, with the vacuum along +z. The minima and saddles are r²SCAN+rVV10's. The slab is periodic in its plane, so two bonded atoms may be printed a cell apart.", "the path's start": "Si66 4.18 1.00 12.46; O77 1.45 -0.98 13.04; O78 3.78 0.06 13.72; Si85 2.51 -0.78 14.22; F144 1.84 -0.01 15.43; F145 3.03 -2.15 14.80; P146 3.33 0.10 18.15; F147 4.14 -0.75 17.08; F148 3.46 1.49 17.40; F149 4.51 0.31 19.16", "the saddle": "Si66 4.12 0.99 12.62; O77 1.60 -0.98 13.01; O78 3.58 0.18 13.97; Si85 2.52 -1.13 14.43; F144 1.38 -0.56 15.41; F145 2.68 -2.72 14.25; P146 3.75 1.44 15.88; F147 3.61 -1.27 15.74; F148 4.95 0.75 16.58; F149 2.69 1.02 16.91", "the path's end": "Si66 4.23 1.14 12.56; O77 1.53 -1.27 13.34; O78 3.82 0.44 14.00; Si85 2.08 -2.15 14.58; F144 1.24 -2.11 15.90; F145 2.10 -3.64 14.07; P146 3.61 1.04 15.48; F147 3.59 -1.94 14.96; F148 4.53 0.05 16.33; F149 2.26 0.29 15.83"}, "run_times": ["search for the lowest product with the learned potential PET-MAD and D3(BJ) (149 atoms): 910 s on 16 vCPUs (AMD EPYC).", "search for the step's paths with the learned potential PET-MAD and D3(BJ) (149 atoms): 5,790 s on 16 vCPUs (AMD EPYC).", "starts for a second search with the learned potential PET-MAD and D3(BJ) (149 atoms): 587 s on 8 vCPUs (AMD EPYC).", "searches for saddles and their ends with a learned potential, and not DFT (149 atoms): 71 s on one shared H100.", "single points on a second search's paths with the learned potential PET-MAD and D3(BJ) (149 atoms): 77 s on 4 vCPUs (AMD EPYC).", "first guesses at the step's saddles with the learned potential PET-MAD and D3(BJ) (149 atoms): 421 s on 16 vCPUs (AMD EPYC).", "relaxations with a learned potential, and not DFT (149 atoms): 49 s on one shared H100.", "checks of the proposed structures with the learned potential PET-MAD and D3(BJ) (149 atoms): 25 s on 8 vCPUs (AMD EPYC).", "single points of a molecule or a capped cluster in HSE06-D3(BJ), ωB97M-V, r²SCAN+rVV10, in a triple-zeta basis, in PySCF, 5 runs (4 to 14 atoms): 40 to 110 s each on 8 vCPUs (AMD EPYC).", "CCSD(T) of a molecule or a capped cluster in a triple-zeta basis, with MP2 in a quadruple-zeta one, in PySCF, 2 runs (4 to 10 atoms): 28 to 108 s each on 8 vCPUs (AMD EPYC).", "CCSD(T) of a molecule or a capped cluster in a triple-zeta basis, with MP2 in a quadruple-zeta one, in PySCF, 3 runs (14 atoms): 1,018 to 1,428 s each on 16 vCPUs (AMD EPYC)."]}